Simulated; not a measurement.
{"formula": "CsAuI3", "space_group": "I4/mmm", "property": "the gap and the moments in a hybrid functional", "method": {"name": "a hybrid functional, starting from the crystal as relaxed in r²SCAN+rVV10", "program": "dft", "settings": {"hybrid": "PBE0"}, "run_in": "PBE0", "as_run": ["The DFT code calculated the crystal as relaxed in r²SCAN+rVV10, with no atom moved, in PBE0, which has 25% exact exchange at every range, with the rest of exchange and correlation from PBE."], "in_general": "Bands and any moments are made self-consistent in the hybrid from the ground state's magnetic order, with atoms held and without spin–orbit coupling. The less a crystal screens, the more exact exchange it needs. In our tests against 125 nonmagnetic solids' measured gaps, HSE06 was mostly nearer where PBE0 gave under 5 eV, which averaged 0.5 too wide. PBE0 was nearer above. Beyond 6.5 eV both fell short. The DFT code gives the levels and the moments, and our own scripts find the band edges among them.", "caveats": ["Spin–orbit coupling, which is left out, may narrow this gap. In our tests on 207 iodides, pooled over methods from PBE and r²SCAN to hybrids and G₀W₀, it took 0.2 eV off the gap in the median, and up to 0.5."]}, "notes": ["The DFT code calculated the crystal as relaxed in r²SCAN+rVV10, with no atom moved, in PBE0, which has 25% exact exchange at every range, with the rest of exchange and correlation from PBE."], "values": {"band_gap_by_PBE0_in_eV": 1.27}, "structure": {"cell": {"a": 8.216, "c": 11.992}, "sites": [["Cs", "4d", 0, 0.5, 0.25], ["Au", "2a", 0, 0, 0], ["Au", "2b", 0, 0, 0.5], ["I", "4e", 0, 0, 0.2183], ["I", "8h", 0.2689, 0.2689, 0]], "relaxed_in": "r²SCAN+rVV10", "starting_structure": "a measured one from the Crystallography Open Database"}, "notes_on_the_results": {"notes": ["Band gap (PBE0): 1.27 eV, indirect, from a point near k = (0.41, 0, 0.03) to a point near k = (0.49, 0, 0.01). At their nearest, the two edges' k-points lie 0.06 Å⁻¹ apart. The least direct gap is 1.31 eV, at a point near k = (0.45, 0, 0). Spin–orbit coupling, which is left out, may narrow this gap. In our tests on 207 iodides, pooled over methods from PBE and r²SCAN to hybrids and G₀W₀, it took 0.2 eV off the gap in the median, and up to 0.5. r²SCAN+rVV10's own gap is 0.54 eV, and its least direct gap is 0.56 eV. Here k is in the reciprocal axes of the conventional cell."]}, "run_times": {"this_calculation": ["PBE0 single point (10 atoms, 75 k-points): 32 s on 16 vCPUs (AMD EPYC).", "PBE0 single point with band energies (10 atoms, 75 k-points, bands at 6 k-points): 58 s on 16 vCPUs (AMD EPYC).", "Together these used 24 vCPU-minutes."]}}